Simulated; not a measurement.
{"series": "Knocking Hf, kicked with all its shared ligands, off bare monoclinic HfO₂(-111), along the normal, after a modification (4 in the cell, or 3.1 per nm²)", "what_changes": "the modifier, and with it the site", "about": "These values are gathered from the members' own records, and the series may have further members that aren't given here. A pair of members is compared in the methods that have both. The methods disagree on it if two put it in opposite orders, each by more than any stated margin, and it's otherwise too close to tell if one is within that margin. Signs are counted likewise. A percentage is null where the mean size is within the margin. Agreement between methods doesn't show that they're right.", "quantities": [{"quantity": "the least kick that takes it off, in eV", "methods_and_checks": ["Molecular dynamics in r²SCAN in VASP, on few k-points, with each threshold found to within 3%. Where surfaces are compared, each has one site, chosen for its few bonds to the host, and beside a foreign atom if any is. It needn't be the easiest site. A group's atoms all get the same velocity, and the threshold for a recoil of just one of them could be quite different. A sample was searched again in other functionals. Three thresholds in r²SCAN were checked against electron-beam damage. A threshold's largest part is the energy to free an atom, which was checked by 24 elements' cohesive energies, without zero-point or spin–orbit terms. In r²SCAN those are a mean of 0.36 eV (6%) off, and the differences between elements 0.51 eV (25%), of which 94% have the right sign. The three thresholds meet the marks that were set beforehand, and those differences miss theirs, of 20%. Neither check has a surface of this sort, so it's unchecked."], "members": [{"member": "O replaced by 2 Br: HfBr₂ from atom 97, with 7 bonds to Hf and O", "note": "HfBr₃O leaves. Its own record lists doubts.", "r²SCAN": 30.0}, {"member": "O replaced by 2 Cl: HfCl₂ from atom 98, with 7 bonds to Hf and O", "note": "HfCl₂O leaves. Its own record lists doubts.", "r²SCAN": 29.4}, {"member": "O replaced by 2 F: HfF₃ from atom 98, with 8 bonds to Hf and O", "note": "After a weaker kick it comes back while moving fast sideways, and might then bounce off. Its own record lists doubts.", "r²SCAN": 20.6}]}, {"quantity": "the frozen removal energy, in eV", "methods_and_checks": ["In VASP, on few k-points. The energy to take the kicked atoms far away with every atom frozen, theirs and the slab's, as single points on the r²SCAN structure. The slab and the free atoms are each neutral, and each the lowest that a few starting spins led to. The other methods start from r²SCAN's electronic states, and only rVV10 has long-range dispersion. Nothing relaxes, so it's more than a desorption energy. It can't be measured."], "members": [{"member": "O replaced by 2 Br: HfBr₂ from atom 97, with 7 bonds to Hf and O", "note": "Its own record lists doubts.", "r²SCAN": 19.05, "r²SCAN+rVV10": 19.78, "PBEsol": 18.7, "RPBE": 15.91, "HSE06": 19.01}, {"member": "O replaced by 2 Cl: HfCl₂ from atom 98, with 7 bonds to Hf and O", "note": "Its own record lists doubts.", "r²SCAN": 19.44, "r²SCAN+rVV10": 20.1, "PBEsol": 19.08, "RPBE": 16.4, "HSE06": 19.36}, {"member": "O replaced by 2 F: HfF₃ from atom 98, with 8 bonds to Hf and O", "note": "Its own record lists doubts.", "r²SCAN": 19.65, "r²SCAN+rVV10": 20.23, "PBEsol": 18.69, "RPBE": 15.91, "HSE06": 19.51}], "agreement": {"margin": 0.1, "all methods": {"on_each_member's_sign": {"agree": 3, "disagree": 0}, "on_each_pair's_order": {"agree": 1, "disagree": 1, "too_close_to_tell": 1}}, "r²SCAN+rVV10 against r²SCAN": {"on_each_member's_sign": {"agree": 3, "disagree": 0}, "on_each_pair's_order": {"agree": 3, "disagree": 0}, "mean_difference": 0.657, "mean_absolute_difference_as_percent_of_the_mean_size": 3.4, "mean_absolute_difference_in_changes_between_members_as_percent_of_their_mean_size": 25.0}, "PBEsol against r²SCAN": {"on_each_member's_sign": {"agree": 3, "disagree": 0}, "on_each_pair's_order": {"agree": 1, "disagree": 1, "too_close_to_tell": 1}, "mean_difference": -0.557, "mean_absolute_difference_as_percent_of_the_mean_size": 2.9, "mean_absolute_difference_in_changes_between_members_as_percent_of_their_mean_size": 101.7}, "RPBE against r²SCAN": {"on_each_member's_sign": {"agree": 3, "disagree": 0}, "on_each_pair's_order": {"agree": 1, "disagree": 1, "too_close_to_tell": 1}, "mean_difference": -3.31, "mean_absolute_difference_as_percent_of_the_mean_size": 17.1, "mean_absolute_difference_in_changes_between_members_as_percent_of_their_mean_size": 116.7}, "HSE06 against r²SCAN": {"on_each_member's_sign": {"agree": 3, "disagree": 0}, "on_each_pair's_order": {"agree": 3, "disagree": 0}, "mean_difference": -0.0867, "mean_absolute_difference_as_percent_of_the_mean_size": 0.4, "mean_absolute_difference_in_changes_between_members_as_percent_of_their_mean_size": 16.7}}}]}